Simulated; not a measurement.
{"formula": "La2Ir4GaP3", "space_group": "P-4m2", "property": "electric field gradients and quadrupole couplings", "method": {"name": "r²SCAN", "program": "dft", "known_error": "These runs use's own PAW data, which differ from the ground state's."}, "notes": ["The gradients are for atoms at rest. Vzz is the tensor's principal value of largest size. A coupling is the size of eQVzz/h, for the isotope's tabulated quadrupole moment Q (Stone, IAEA, INDC(NDS)-0833, 2021). A site's number counts its element's sites in the structure's order.", "Spin–orbit coupling is left out, which can move the gradients at and beside Ir. In our tests it moved some heavy elements' by next to nothing, and Bi's in Bi₂Se₃ by over half."], "caution": "Some of these results are doubtful; see the notes after them.", "structure": {"cell": {"a": 4.161, "c": 9.987}, "sites": [["La", "2g", 0, 0.5, 0.2541], ["Ir", "1a", 0, 0, 0], ["Ir", "1b", 0.5, 0.5, 0], ["Ir", "2g", 0, 0.5, 0.631], ["Ga", "1c", 0.5, 0.5, 0.5], ["P", "1d", 0, 0, 0.5], ["P", "2g", 0, 0.5, 0.8657]], "relaxed_in": "r²SCAN", "starting_structure": "a calculated one from the Alexandria database"}, "values": {"sites": {"La": {"Vzz_1e21_V_per_m2": -4.86, "asymmetry": 0.86, "isotope": "139La", "quadrupole_coupling_size_MHz": 24.2, "highest_NQR_line_MHz": 4.78}, "Ir1": {"Vzz_1e21_V_per_m2": -16.4, "asymmetry": 0.0, "Vzz_axis": "along c", "isotope": "191Ir", "quadrupole_coupling_size_MHz": 323, "highest_NQR_line_MHz": 161}, "Ir2": {"Vzz_1e21_V_per_m2": -13.5, "asymmetry": 0.0, "Vzz_axis": "along c", "isotope": "191Ir", "quadrupole_coupling_size_MHz": 266, "highest_NQR_line_MHz": 133}, "Ir3": {"Vzz_1e21_V_per_m2": 12.7, "asymmetry": 0.22, "Vzz_axis": "at right angles to c", "isotope": "191Ir", "quadrupole_coupling_size_MHz": 250, "highest_NQR_line_MHz": 126}, "Ga": {"Vzz_1e21_V_per_m2": -6.24, "asymmetry": 0.0, "isotope": "69Ga", "quadrupole_coupling_size_MHz": 25.8, "highest_NQR_line_MHz": 12.9}, "P1": {"Vzz_1e21_V_per_m2": -1.67, "asymmetry": 0.0}, "P2": {"Vzz_1e21_V_per_m2": -1.47, "asymmetry": 0.03}}}, "ground_state": {"method": "r²SCAN", "program": "dft", "energy_above_hull_meV_per_atom": 58, "magnetic_order": "none"}, "notes_on_the_results": {"notes": ["By Löwdin's projections in the DFT code, Ir1's d orbitals hold 8.03 electrons, and dxy + dx²−y² − (dxz + dyz)/2 − dz² is −0.21, with z along the axis of Vzz; Ir2's d orbitals hold 8.03 electrons, and dxy + dx²−y² − (dxz + dyz)/2 − dz² is −0.19, with z along the axis of Vzz; Ir3's d orbitals hold 8.10 electrons, and dxy + dx²−y² − (dxz + dyz)/2 − dz² is −0.03, with z along the axis of Vzz. These counts move charge from anions to cations, so they compare only between sites with like neighbours, and to about 0.03 electron. A positive imbalance makes Vzz more positive, but uneven p orbitals, which aren't counted, often outweigh it.", "The gradient at Ir1, Ir2 and Ir3 is less sure than the known error says.", "At La, Ga, P1 and P2, a coarser mesh of k-points may change the gradient by up to a quarter, or by 0.04 × 10²¹ V/m² where it is small.", "Where the asymmetry is near 1, Vzz's sign and axis say little."]}, "run_times": {"this_property": ["r²SCAN single point with electric field gradients (10 atoms, 2,352 k-points): 2.0 min on 4 vCPUs (Intel Xeon).", "r²SCAN single point with electric field gradients on a coarser k-mesh as a check (10 atoms, 1,152 k-points): 34 s on 4 vCPUs (Intel Xeon).", "r²SCAN single point (10 atoms, 576 k-points): 44 s on 4 vCPUs (AMD EPYC).", "Together these used 13 vCPU-minutes."]}}